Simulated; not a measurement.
{"formula": "KCaTiCl6", "space_group": "C2/c", "property": "orbital make-up of the electronic states", "method": {"name": "r²SCAN+U+rVV10 (U = 1.4 eV on Ti), with Löwdin's projections of the states", "program": "our DFT code", "known_error": "In our tests on eleven compounds of Cr to Ni, VASP's U, which acts on other orbitals than our DFT code's, gave the d states 1 to 9 points more of the valence edge, in one made the lowest empty state another band's, and moved the d states' centre up by up to 0.4 eV and the anion's p down by up to 0.6 in the five where those were compared, while another choice of orbitals often changes a share by 10 to 60% of itself."}, "notes": ["Our DFT code projects the states on free atoms' orbitals, made orthogonal by Löwdin's method, and our own script averages over energy, so counts and shares are approximate.", "A shell's centre is the mean energy of the middle 80% of its filled states, over all its element's atoms, and its marks are the means around their 10% and 90% points. Its count includes its share of the bonds, so a formally empty shell has one too.", "Energies are from the valence-band top, and states are counted down to −17 eV. A shell may have gaps between its marks, so its centre is a mean and needn't be a level. Weight in a distant band can pull a mark far out, and the centre too.", "The U lowers the filled states of the shell that it acts on and raises the empty ones, so these figures depend on its size.", "The shares of the highest filled and the lowest empty state are means over any states that are degenerate with them. Those within 0.3 eV can differ, since a flatter band nearby can outweigh that state.", "The rest of the states lies in shells that aren't named, such as most elements' outer s, or in no orbital, as between the atoms. Most metals' empty p shells aren't projected on, so their neighbours' counts and shares take in part of that weight.", "The empty d shell of Ca is projected on for the shares, and not for the counts.", "The d shell of Ca is wide enough to take in part of the neighbours' states, so its weight in the filled states can be too high.", "The remaining notes are on the crystal's structure and ground state.", "The crystal's structure is within 0.1 Å of space group P-31c.", "In our tests on five chlorides and bromides, the gap in r²SCAN with a U was up to 1.5 eV too narrow.", "r²SCAN+U+rVV10 can choose the wrong magnetic order, or give one to a crystal that really has none.", "A U can give moments to a compound with one d electron that really has none, as it does the metal SrVO₃, and VO₂, whose ions really pair.", "With a U, an order of the d orbitals can distort a crystal far more than it really does."], "caution": "The crystal's structure or ground state is in some doubt; see the notes after the results.", "structure": {"cell": {"a": 6.793, "b": 11.656, "c": 12.925, "beta": 90.34}, "sites": [["K", "4a", 0, 0, 0], ["Ca", "4e", 0, 0.3326, 0.25], ["Ti", "4e", 0, 0.6679, 0.25], ["Cl", "8f", 0.1324, 0.4844, 0.8608], ["Cl", "8f", 0.1623, 0.193, 0.8614], ["Cl", "8f", 0.2064, 0.1754, 0.3604]], "relaxed_in": "r²SCAN+U+rVV10 (U = 1.4 eV on Ti)", "starting_structure": "a calculated one from the Alexandria database"}, "values": {"filled_shells": {"K 3p": {"electrons_per_atom": 6.0, "centre_eV": -12.64, "lower_mark_eV": -12.7, "upper_mark_eV": -12.6}, "Ti 3d": {"electrons_per_atom": 2.4, "centre_eV": -2.54, "lower_mark_eV": null, "upper_mark_eV": -0.1}, "Cl 3p": {"electrons_per_atom": 5.6, "centre_eV": -2.96, "lower_mark_eV": -4.0, "upper_mark_eV": -2.0}}, "shares_within_0.3_eV_of_the_valence_band_top_percent": {"Ti 3d": 77, "Cl 3p": 21, "the rest": 2}, "shares_within_0.3_eV_of_the_conduction_band_bottom_percent": {"Ti 3d": 87, "Cl 3p": 10, "Ca 3d": 1, "the rest": 2}, "shares_of_the_highest_filled_state_percent": {"Ti 3d": 75, "Cl 3p": 23, "Ca 3d": 1, "the rest": 1}, "shares_of_the_lowest_empty_state_percent": {"Ti 3d": 86, "Cl 3p": 8, "Ca 3d": 1, "the rest": 4}, "other_spins_edge_below_the_valence_band_top_eV": 1.82, "other_spins_edge_above_the_conduction_band_bottom_eV": 0.64, "top_and_bottom_have_opposite_spins": false}, "ground_state": {"method": "r²SCAN+U+rVV10", "program": "our DFT code", "energy_above_hull_meV_per_atom": 14, "magnetic_order": "ferromagnetic", "kind_of_order_is_decided_in_this_method": false}, "notes_on_the_results": {"notes": ["Part of Ti 3d lies far down, among the s bands, which pull its lower mark down to −6.9 eV, so that isn't given as a value.", "The highest energy at which K 3p holds most of the states is −12.58 eV, and the next band begins 7.90 eV above that.", "The remaining notes are on the crystal's structure and ground state.", "The crystal's relaxation began in space group P-31c with 18 atoms in the primitive cell, and didn't keep that symmetry.", "The magnetic order is undecided, since the lowest states are too close to rank with confidence.", "The electrons with a U may settle in several states, and this is the lowest that a search found in this cell."]}, "run_times": {"this_property": ["Our DFT code, r²SCAN+U+rVV10 single point with density of states, 2 runs (18 atoms, 75 k-points, 500-point k-mesh for the density of states, spin-polarised): 2.4 to 3.2 min each on 16 vCPUs (Intel Xeon).", "Of these, the runs added for the analysis of the shells (methods run: r²SCAN+U+rVV10) used 38 vCPU-minutes.", "Of these, the runs added for the analysis of the band edges (methods run: r²SCAN+U+rVV10) used 51 vCPU-minutes.", "A calculation may also rest on runs that weren't added for it."]}}